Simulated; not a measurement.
{"formula": "Li2MgCr3(SO4)6", "space_group": "P1", "property": "magnetic ground state among collinear orders", "method": {"name": "r²SCAN+U (U = 1 eV on Cr)", "program": "dft", "known_error": "On oxides and halides with a U in our tests, it told rightly whether a magnet has a net moment or is an antiferromagnet in 158 of 184, missed measured ordered moments by 0.3 μB on average, and gave an order to 10 of 11 that really have none. Its competing phases and elements may have used any of our builds. Put on one zero, their energies agreed within 0.13 meV per atom in nine of ten, but about one magnetic run in fifty ended in another state."}, "notes": ["The moments are spins alone, and a site's is that within a sphere whose radius is about 0.4 of its atom's shortest bond.", "A label such as Cr1 counts that element's sites, in the structure's order.", "In our tests on oxides, the gap in r²SCAN with a U missed measured ones by 0.5 eV on average, and was about as often too wide as too narrow."], "caution": "Some of these results are doubtful; see the notes after them.", "values": {"magnetic_order": "ferromagnetic", "kind_of_order_is_decided_in_this_method": false, "net_moment_μB_per_formula_unit": 10.0, "magnetisation_T": 0.26, "site_moments_μB": {"Cr1": 2.46, "Cr2": 3.11, "Cr3": 2.45}, "list_of_orders": [{"order": "spins opposed in all of the Cr1–Cr3 pairs at 4.66 Å, none of the Cr2–Cr3 pairs at 4.81 Å and none at 4.99 Å", "energy_meV_per_magnetic_atom": -0.1}, {"order": "spins opposed in all of the Cr1–Cr3 pairs at 4.66 Å, all of the Cr2–Cr3 pairs at 4.81 Å and all at 4.99 Å", "energy_meV_per_magnetic_atom": 0.0}, {"order": "parallel spins", "energy_meV_per_magnetic_atom": 0}]}, "structure": {"cell": {"a": 8.258, "b": 8.299, "c": 8.889, "alpha": 61.9, "beta": 63.3, "gamma": 60.44}, "sites": [["Li", "1a", 0.0029, 0.0002, 0.0017], ["Li", "1a", 0.4217, 0.3287, 0.0102], ["Mg", "1a", 0.4012, 0.7279, 0.9104], ["Cr", "1a", 0.0861, 0.4247, 0.8268], ["Cr", "1a", 0.5989, 0.9159, 0.3165], ["Cr", "1a", 0.8779, 0.218, 0.4455], ["S", "1a", 0.1831, 0.1215, 0.6301], ["S", "1a", 0.2705, 0.0375, 0.1287], ["S", "1a", 0.4898, 0.5137, 0.631], ["S", "1a", 0.7035, 0.3276, 0.1222], ["S", "1a", 0.7836, 0.8273, 0.6179], ["S", "1a", 1.0012, 0.6037, 0.1175], ["O", "1a", 0.1181, 0.0698, 0.2914], ["O", "1a", 0.1922, 0.9357, 0.7821], ["O", "1a", 0.2102, 0.5605, 0.0787], ["O", "1a", 0.2041, 0.2565, 0.6789], ["O", "1a", 0.2431, 0.915, 0.0717], ["O", "1a", 0.2635, 0.2322, 0.9832], ["O", "1a", 0.2858, 0.5424, 0.6658], ["O", "1a", 0.3326, 0.0914, 0.4686], ["O", "1a", 0.4636, 0.9512, 0.1527], ["O", "1a", 0.51, 0.5181, 0.7868], ["O", "1a", 0.5385, 0.6673, 0.471], ["O", "1a", 0.5864, 0.5322, 0.0613], ["O", "1a", 0.5892, 0.8632, 0.7428], ["O", "1a", 0.6176, 0.2004, 0.1335], ["O", "1a", 0.6194, 0.319, 0.6088], ["O", "1a", 0.7233, 0.2748, 0.2966], ["O", "1a", 0.7775, 0.8674, 0.4402], ["O", "1a", 0.871, 0.955, 0.6035], ["O", "1a", 0.8904, 0.8049, 0.1231], ["O", "1a", 0.9019, 0.2786, 0.9908], ["O", "1a", 0.9101, 0.6202, 0.678], ["O", "1a", 0.9345, 0.4666, 0.2899], ["O", "1a", 0.9648, 0.5923, 0.9744], ["O", "1a", 0.9855, 0.2085, 0.6077]], "relaxed_in": "r²SCAN+U (U = 1 eV on Cr)", "starting_structure": "a calculated one from the Materials Project"}, "ground_state": {"method": "r²SCAN+U", "program": "dft", "energy_above_hull_meV_per_atom": 41}, "notes_on_the_results": {"notes": ["By their coarse meshes of k-points, the list's energies can be several meV off.", "The lowest orders that were compared lie within 1 meV per magnetic atom of each other, so in this method the crystal would order only below about 10 K, if at all, unless other pairs of spins couple more strongly.", "The magnetic order is undecided, since the lowest states are too close to rank with confidence. One of them has opposed spins and no net moment, and the values are for another.", "No state is clearly lower than this one, of those found from 32 collinear starts. The list's distances and energies, per Cr, are from rougher runs with fewer k-points, on the structure relaxed from parallel spins. With the full k-points, and relaxed only where that promised a gain, the best other state lies 0.1 meV per Cr lower. That is so slight that parallel spins are shown by convention. The list leaves out further states, from +0.3 up.", "The electrons with a U may settle in several states, and this is the lowest that a search found in this cell."]}}